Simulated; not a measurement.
{"formula": "MoCo4Pt", "space_group": "F-43m", "property": "relaxed structure and formation energy", "method": {"name": "r²SCAN", "program": "dft", "known_error": "On magnetic metals in our tests, it missed measured formation enthalpies by 0.08 eV per atom and volumes by 2% on average. Its competing phases and elements may have used any of our builds. Put on one zero, their energies agreed within 0.13 meV per atom in nine of ten, but about one magnetic run in fifty ended in another state."}, "notes": ["A learned potential took the relaxation's first steps, and DFT finished it. No distortion of lower symmetry was looked for, except any that an order of spins or orbitals brings, so the crystal may be unstable against one.", "The values with spin–orbit coupling rest on a further run, with no atom moved and the spins started along c. All the others leave it out.", "The hull is built from a list of measured and predicted phases of these elements, in the same method. Most of those were relaxed by a learned potential and then loosely by DFT, which in a few left the potential's cell as it was.", "In our tests the cohesive energies of 22 transition metals missed by 0.4 eV per atom on average, and a compound carries its elements' errors in proportion.", "The states at the Fermi level are averaged over about 0.1 eV.", "The formation energy is relative to bcc Mo, ferromagnetic fcc Co (lower in r²SCAN than its usual form) and fcc Pt.", "Our list of phases has no other structure of this formula, so none was compared.", "r²SCAN puts the magnetic metals Cr, Fe and Co too low in energy beside many of their compounds, so one that has been made can seem unstable, most of all where that element is among its competing phases. In our tests, the formation energies of CoSb, Co₂P, Zr₂Co, HfCo₂, FeGe, FeSi and Cr₃Si lay about 0.1 to 0.2 eV per atom above measured ones, but those of Pt's alloys with Cr or Fe (CrPt₃, FePt, FePt₃ and Fe₃Pt) lay about as far below.", "r²SCAN can give a metal moments that are too large, or that the real one lacks, and can choose the wrong order."], "caution": "Some of these results are doubtful; see the notes after them.", "structure": {"cell": {"a": 6.652}, "sites": [["Mo", "4a", 0, 0, 0], ["Co", "16e", 0.6255, 0.6255, 0.6255], ["Pt", "4c", 0.25, 0.25, 0.25]], "relaxed_in": "r²SCAN", "before_relaxation": {"source": "a calculated one from the Alexandria database", "space_group": "F-43m", "cell": {"a": 6.649}, "sites": [["Mo", "4a", 0, 0, 0], ["Co", "16e", 0.6249, 0.6249, 0.6249], ["Pt", "4c", 0.25, 0.25, 0.25]]}}, "values": {"formation_energy_eV_per_atom": -0.003, "energy_above_hull_meV_per_atom": 113, "cohesive_energy_eV_per_atom": 5.04, "band_gap_eV": 0.0, "states_at_fermi_level_per_eV_per_atom": 1.23, "unenhanced_sommerfeld_coefficient_mJ_per_K2_per_mol_of_atoms": 2.91, "density_g_per_cm3": 11.89, "volume_Å3_per_atom": 12.26, "magnetic_order": "ferrimagnetic", "kind_of_order_is_decided_in_this_method": false, "net_moment_μB_per_formula_unit": 6.33, "formation_energy_with_spin_orbit_eV_per_atom": -0.001, "band_gap_with_spin_orbit_eV": 0.0, "states_at_fermi_level_with_spin_orbit_per_eV_per_atom": 1.18, "dimensions_of_bonding": 3, "is_polar": false, "nearest_neighbours_Å": {"Co–Co": 2.34, "Co–Pt": 2.76, "Mo–Co": 2.76}, "neighbours": {"Mo": "12 Co at 2.76 Å and 4 Pt at 2.88 Å", "Co": "6 Co (3 at 2.34 and 3 at 2.36 Å), 3 Mo at 2.76 Å and 3 Pt at 2.76 Å [icosahedron]", "Pt": "12 Co at 2.76 Å and 4 Mo at 2.88 Å"}, "lowest_mixture_of_other_formulas": [{"formula": "Co", "share_of_atoms": 0.667}, {"formula": "MoPt", "space_group": "Pmma", "share_of_atoms": 0.333, "formation_energy_eV_per_atom": -0.348, "structure_is_from": "the Materials Project"}], "energy_above_that_mixture_meV_per_atom": 113}, "notes_on_the_results": {"notes": ["The magnetic order is undecided, since the lowest states are too close to rank with confidence."]}, "run_times": {"relaxation_and_ground_state": ["The learned potential PET-OMat, first guess at the structure, which DFT may not use (6 atoms): 11 s on 4 vCPUs (AMD EPYC).", "r²SCAN single point (6 atoms, 5×5×5 k-mesh, spin-polarised): 14 s on 4 vCPUs (Intel Xeon).", "r²SCAN relaxation (6 atoms, 8×8×8 k-mesh, spin-polarised, 6 steps): 40 s on 4 vCPUs (Intel Xeon).", "r²SCAN relaxation, 3 runs (spin-polarised): from 12 s (6 atoms, 8×8×8 k-mesh, 2 steps) to 27 s (6 atoms, 8×8×8 k-mesh, 6 steps) on 16 vCPUs (Intel Xeon), summing to 60 s.", "r²SCAN single point, 13 runs: from 5 s (6 atoms, 432 k-points, light settings) to 88 s (12 atoms, 216 k-points, spin-polarised, light settings) on 4 vCPUs (Intel Xeon), summing to 6.1 min.", "r²SCAN single point (12 atoms, 216 k-points, spin-polarised, light settings): 35 s on 16 vCPUs (Intel Xeon).", "r²SCAN single point with band energies (6 atoms, 11×11×11 k-mesh, bands at 108 k-points, spin-polarised): 61 s on 4 vCPUs (Intel Xeon).", "r²SCAN single point with density of states (6 atoms, 6×6×6 k-mesh, 12×12×12 k-mesh for the density of states, spin-polarised): 30 s on 4 vCPUs (Intel Xeon).", "r²SCAN+SOC single point with density of states (6 atoms, 6×6×6 k-mesh, 12×12×12 k-mesh for the density of states): 32 s on 16 vCPUs (Intel Xeon).", "Together these used 69 vCPU-minutes."]}}